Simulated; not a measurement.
{"formula": "Cs2NaBiCl6", "space_group": "R-3", "property": "effective masses", "method": {"name": "r²SCAN+rVV10 without spin–orbit coupling or phonons, as the bare bands' conductivity masses, averaged over each edge's carriers at 300 K", "program": "The DFT code and BoltzTraP2 26.3.1", "known_error": "Without spin–orbit coupling, masses in compounds of Tl, Pb, Bi, Po or At can be far off, and in our tests on two lead chalcogenides were about four times the measured ones or more."}, "notes": ["A carrier's mass is the harmonic mean over directions.", "The distance to the next band is the least at one k-point, among the states within 0.1 eV of the edge.", "Spin–orbit coupling on its heavy atoms can change the masses markedly.", "Coordinates of k are in the reciprocal axes of the conventional cell.", "The remaining notes are on the crystal's structure and ground state.", "Without spin–orbit coupling, the gap in r²SCAN+rVV10 of a compound of Pb, Bi or Po can be far wider than the real one, as it is in PbTe and Bi₂Te₃.", "With spin–orbit coupling a gap in r²SCAN+rVV10 is usually too narrow, so it needn't be nearer the real one than the gap without."], "caution": "Some of these results are doubtful; see the notes after them.", "structure": {"cell": {"a": 7.629, "c": 18.562}, "sites": [["Cs", "6c", 0, 0, 0.2497], ["Na", "3a", 0, 0, 0], ["Bi", "3b", 0, 0, 0.5], ["Cl", "18f", 0.0008, 0.4783, 0.2501]], "relaxed_in": "r²SCAN+rVV10", "starting_structure": "a calculated one from the Open Quantum Materials Database"}, "values": {"electron_mass_mₑ": 0.68, "electron_masses_by_direction_mₑ": {"in the ab plane": 0.66, "along c": 0.73}, "electron_density_of_states_mass_mₑ": 1.5, "effective_density_of_conduction_states_at_300_K_per_cm3": 4.6e+19, "conduction_bottom_at": "zone-boundary point k = (0, 0, 1.5)", "distance_to_the_next_conduction_band_eV": 0.59, "hole_mass_mₑ": 3.0, "hole_masses_by_direction_mₑ": {"in the ab plane": 3.1, "along c": 2.8}, "hole_density_of_states_mass_mₑ": 9.1, "effective_density_of_valence_states_at_300_K_per_cm3": 6.9e+20, "valence_top_at": "near k = (0.49, −0.27, 1.43)", "distance_to_the_next_valence_band_eV": 0.56}, "ground_state": {"method": "r²SCAN+rVV10", "program": "dft", "energy_above_hull_meV_per_atom": 0, "magnetic_order": "none"}, "notes_on_the_results": {"notes": ["With spin–orbit coupling the conduction bottom is at Γ, so the electrons' masses may differ from these."]}, "run_times": {"this_property": ["r²SCAN+rVV10 single point with band energies, 2 runs (10 atoms, 3×3×3 k-mesh): 8 s (bands at 1 k-point) and 13 s (bands at 40 k-points) on 4 vCPUs (Intel Xeon).", "r²SCAN+rVV10 single point with band energies, 4 runs (10 atoms, 3×3×3 k-mesh): from 7 s (bands at 320 k-points) to 20 s (bands at 290 k-points) on 16 vCPUs, summing to 57 s.", "BoltzTraP2, band interpolation and Boltzmann transport (10 atoms, 4 bands, 551 irreducible k-points): 6 s on 4 vCPUs (Intel Xeon).", "Together these used 17 vCPU-minutes."]}}